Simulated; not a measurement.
{"formula": "LuRu2Si2", "space_group": "I4/mmm", "property": "plasma frequency and Fermi velocity", "method": {"name": "r²SCAN", "program": "The DFT code and BoltzTraP2 26.3.1", "known_error": "In our tests on 28 metals, its plasma frequencies missed the measured ones by 13% in the median and were mostly too high, most of all in the magnets Fe and FeSn, at 1.7 and 2.6 times the measured."}, "notes": ["BoltzTraP2 interpolated the bands from 264 irreducible k-points. The sums over the Fermi surface are at 300 K, without spin–orbit coupling. The plasma frequency is Drude's, unscreened. All electrons are taken to have one mean free path λ, which isn't calculated. Correlations that make electrons heavier are left out."], "structure": {"cell": {"a": 4.14, "c": 9.404}, "sites": [["Lu", "2a", 0, 0, 0], ["Ru", "4d", 0, 0.5, 0.25], ["Si", "4e", 0, 0, 0.3693]], "relaxed_in": "r²SCAN", "starting_structure": "a measured one from the Crystallography Open Database"}, "values": {"plasma_frequency_eV": 4.72, "rms_fermi_velocity_1e5_m_per_s": 5.74, "resistivity_times_mean_free_path_1e-16_ohm_m2": 13.1, "lowest_plasma_frequency_eV": 4.35, "highest_plasma_frequency_eV": 5.4, "resistivity_times_mean_free_path_along_best_axis_1e-16_ohm_m2": 10.0, "resistivity_times_mean_free_path_along_worst_axis_1e-16_ohm_m2": 15.5}, "ground_state": {"method": "r²SCAN", "program": "dft", "energy_above_hull_meV_per_atom": 0, "magnetic_order": "none"}, "notes_on_the_results": {"notes": ["The plasma frequency is 4.35 eV in the ab plane and 5.40 along c, with a root mean square of 4.72. On their own k-mesh, these sums have 0.42 states per eV and atom at the Fermi level.", "The resistivity times λ is 15.5 × 10⁻¹⁶ Ω m² in the ab plane and 10.0 along c, with a harmonic mean of 13.1."]}, "run_times": {"this_property": ["r²SCAN single point with band energies, 3 runs (5 atoms, 600 k-points): from 7 s (bands at 89 k-points) to 15 s (bands at 320 k-points) on 4 vCPUs (AMD EPYC), summing to 36 s.", "BoltzTraP2, band interpolation and Boltzmann transport, 2 runs (5 atoms, 5 bands): 11 s (264 irreducible k-points) and 13 s (89 irreducible k-points) on 4 vCPUs (AMD EPYC).", "Together these used 4.0 vCPU-minutes."]}}